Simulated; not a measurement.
{"formula": "Y2Ni8P", "space_group": "Amm2", "property": "Bader charges", "method": {"name": "r²SCAN, with Bader's analysis of the density", "program": "our DFT code", "known_error": "In our tests on over 100 crystals, our DFT code's and VASP's mean charges of an element differed by 0.01 e in the median, and by about 0.3 e at most, in perchlorates, where our DFT code's match a calculation with all the electrons."}, "notes": ["Sites are numbered by element in the order of the structure's list, and are given only where an element's atoms differ by 0.05 e or more.", "A Bader charge is not an oxidation state: in a salt it's usually smaller, and in an alloy it also counts how the atoms share the space.", "Our own script averages the atoms' charges, and gives any maximum of the density on a bond between two like atoms of a non-metal or metalloid to those atoms.", "Electrons between the atoms, as in an electride, count as an atom's unless the density has a maximum there."], "caution": "The crystal's structure or ground state is in some doubt; see the notes after the results.", "structure": {"cell": {"a": 3.861, "b": 16.03, "c": 4.817}, "sites": [["Y", "4d", 0, 0.12, 0], ["Ni", "2a", 0, 0, 0.5006], ["Ni", "2b", 0.5, 0, 0.8192], ["Ni", "4d", 0, 0.2071, 0.501], ["Ni", "4e", 0.5, 0.1166, 0.4988], ["Ni", "4e", 0.5, 0.2488, 0.7535], ["P", "2b", 0.5, 0, 0.2645]], "relaxed_in": "r²SCAN", "starting_structure": "a calculated one, made by putting other elements into a structure from the Materials Project or the Crystallography Open Database and relaxing it with the learned potential PET-OMat"}, "values": {"mean_charges_e": {"Y": 1.74, "Ni": -0.34, "P": -0.75}, "charges_of_unlike_sites_e": {"Ni1": -0.18, "Ni2": -0.5, "Ni3": -0.39, "Ni4": -0.29, "Ni5": -0.34}, "mean_basin_volumes_Å3": {"Y": 14.0, "Ni": 13.2, "P": 15.7}}, "ground_state": {"method": "r²SCAN", "program": "our DFT code", "energy_above_hull_meV_per_atom": 16, "magnetic_order": "ferromagnetic", "kind_of_order_is_decided_in_this_method": false}, "notes_on_the_results": {"notes": ["The remaining notes are on the crystal's structure and ground state.", "The magnetic order is undecided, since the lowest states are too close to rank with confidence. DFT often gives a metal weak moments that the real one lacks, so this one's may not be real."]}, "run_times": {"this_property": ["Our DFT code, r²SCAN single point with Bader charges (11 atoms, 560 k-points, spin-polarised): 74 s on 16 vCPUs (AMD EPYC)."]}}